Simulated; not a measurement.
{"material": "amorphous SiO₂/largely crystalline HfO₂ with an oxide layer of 50% Hg and 50% La", "family": "dipole layers between amorphous silica and largely crystalline hafnia", "design": {"dopant": "La", "codopant": "Hg", "share": 50}, "added_cations_1e14_per_cm2": {"Hg": 3.63, "La": 3.63}, "method": "Learned potentials made this structure. NEP89 quenched the two films, and PET-MAD relaxed them, and then, with every mass set to 25 u, melted the middle of the stack at 5000 K, held it at 3200 K for 4.5 ps, cooled it to 1400 K in 9 ps and then to 100 K, and relaxed it. r²SCAN at 500 eV (PAW, Γ point, dipole correction) then relaxed it for up to 12 steps, towards 0.12 eV/Å. Atoms tagged 0 stayed where the potentials put them, and those tagged 2 moved as one body. The undoped stacks' and crystalline oxides' values were calculated beforehand in the DFT code, with the same PAW files. A threshold shift is the vacuum step of a blank, which is the same stack with a layer of HfO₂, less this stack's.", "check_against_measurements": "This method missed its check: for six elements, differences between mean shifts were 0.32 V off, where 0.25 was allowed and predicting no change gives 0.44. That supports a large change's direction, and not its size. The other quantities are unchecked. No measured shift was compared for Hg.", "limits": "There is no silicon channel, gate metal or fixed charge, and the layer was put at the interface by hand. The potentials have no explicit long-range electrostatics. PET-MAD's energies favour large dipoles more than r²SCAN's do, so it probably exaggerates differences between layers. The slab's free faces can set its gap. The melt's height is fixed by an assumed volume for each oxide, which the added thickness mostly repeats.", "note": "This is one small glass. Its step scatters from glass to glass by 0.6 to 1.2 V, depending on the layer, so only the mean of many is a prediction. A state's shares are as the DFT code divides it among the atoms, and another division would give other shares.", "zero_of_the_shifts": "The blank only adds HfO₂ to HfO₂, which should shift nothing, yet its vacuum step lies 0.26 ± 0.05 V from that of the stack with no layer, for an unknown cause. So the zero of these shifts is unsure by about that much, and those from the blank were mostly more negative than the measured ones.", "r2SCAN": {"vacuum_step_hafnia_less_silica_eV": -1.497, "slab_gap_eV": 2.448, "highest_filled_state_shares": {"O": 0.82, "Si": 0.0, "Hf": 0.0, "Hg": 0.12, "La": 0.05}, "lowest_empty_state_shares": {"O": 0.51, "Si": 0.0, "Hf": 0.1, "Hg": 0.38, "La": 0.01}, "threshold_shift_V": -0.18, "largest_force_left_eV_per_angstrom": 0.849, "dopants": {"Hg": {"effective_coordination_number": 3.2, "oxygen_bond_angstrom": 2.155, "share_of_its_oxygens_on_Si": 0.18, "share_of_its_oxygens_on_Hf": 0.64}, "La": {"effective_coordination_number": 4.79, "oxygen_bond_angstrom": 2.389, "share_of_its_oxygens_on_Si": 0.44, "share_of_its_oxygens_on_Hf": 0.56}}, "Si_O_Si_bridges": 43, "oxygens_on_one_Si": 10, "O_O_bonds": 0}, "structure_from_the_learned_potentials": {"cell_angstrom": [10.5, 10.5, 29.0], "elements": "O O O O Si O O Si Si Si O O Si O O O O Si Si O O O O O Si Si O Si O O O O O Si Si Si O Si Si Si Si O O O O O O Si O O O O O O O O O O Si Si Si O O Si O O Si O O O Si O O O Hf O O Hf O O O Hf O O Hf O Hf Hf O O O O Hf Hf Hf O O O Hf Hf O O O O O O O Hf Hf Hf Hf O O Hf Hf O O O O Hf O O Hf Hf O Hf O Hf O O O Hf O O O O O O Hf O O O O O O O Hg La O O O La La Hg O O Hg O O Hg O La", "tags": "010010111110011101101110100110101000000001110010011010100001000001101110212112121222212221121112211222222211111112221111121121121212121222221211111111111111111111", "positions_angstrom": [[6.782, 2.084, 7.3], [7.05, 8.424, 14.009], [2.41, 1.189, 8.097], [6.141, 0.869, 5.06], [0.463, 2.738, 16.624], [6.708, 7.78, 6.328], [5.238, 7.474, 12.117], [0.22, 2.029, 10.646], [10.33, 4.962, 9.568], [5.749, 8.729, 13.066], [2.96, 3.58, 12.104], [4.824, 8.987, 5.181], [7.979, 6.825, 6.746], [5.154, 2.152, 11.765], [6.874, 6.932, 10.26], [0.688, 5.988, 10.52], [10.348, 5.186, 7.982], [2.554, 0.363, 9.481], [8.357, 6.946, 9.626], [9.706, 1.882, 7.702], [1.557, 1.095, 10.502], [4.488, 9.059, 14.02], [8.777, 5.379, 9.853], [5.014, 4.557, 7.497], [5.313, 0.72, 11.008], [10.426, 5.354, 6.366], [1.465, 5.712, 5.914], [1.725, 2.886, 12.996], [2.19, 9.344, 9.091], [2.702, 5.34, 8.192], [0.228, 3.428, 9.836], [10.083, 3.88, 5.81], [8.738, 0.354, 13.17], [9.359, 0.531, 8.536], [7.016, 2.098, 5.687], [4.957, 0.007, 5.788], [5.346, 5.989, 5.238], [6.513, 0.741, 8.157], [1.21, 9.049, 7.82], [5.143, 7.518, 5.848], [9.977, 2.309, 6.156], [9.327, 7.861, 10.536], [1.066, 8.514, 11.658], [1.257, 4.028, 13.985], [9.336, 6.486, 5.871], [7.905, 10.429, 8.175], [3.874, 0.203, 10.429], [2.366, 6.455, 7.065], [0.948, 1.643, 5.821], [5.836, 10.065, 12.035], [6.195, 1.008, 9.703], [7.331, 5.355, 6.936], [10.067, 6.83, 12.892], [8.602, 1.874, 5.347], [4.128, 3.599, 9.776], [1.222, 7.476, 7.61], [6.362, 3.542, 5.287], [3.753, 7.246, 6.711], [2.174, 0.802, 6.501], [5.552, 6.345, 10.986], [5.979, 4.816, 6.216], [10.334, 9.829, 8.095], [5.356, 10.391, 7.386], [4.13, 4.898, 8.813], [1.809, 9.721, 6.473], [4.554, 6.191, 9.711], [4.4, 3.567, 11.396], [3.577, 0.885, 5.68], [9.533, 1.057, 10.076], [5.395, 4.857, 11.707], [0.095, 7.254, 11.42], [8.545, 7.534, 8.066], [7.583, 5.626, 22.114], [7.33, 4.595, 17.812], [2.331, 6.745, 22.41], [2.344, 6.906, 20.198], [5.784, 9.488, 20.035], [9.333, 1.493, 22.412], [4.118, 1.652, 18.149], [7.58, 8.152, 21.922], [4.486, 4.568, 18.636], [4.081, 4.161, 23.51], [4.073, 2.904, 21.927], [5.831, 8.117, 23.873], [2.33, 1.496, 22.412], [8.011, 9.919, 18.903], [5.833, 6.743, 22.405], [4.08, 9.41, 23.508], [2.334, 5.311, 23.94], [4.035, 7.139, 18.281], [3.991, 9.713, 18.302], [0.578, 8.151, 21.924], [7.516, 8.31, 19.869], [7.324, 8.025, 16.104], [5.885, 0.269, 18.426], [5.834, 5.309, 23.934], [0.579, 2.902, 21.929], [5.67, 2.273, 14.9], [4.032, 8.414, 19.861], [5.832, 1.494, 22.41], [9.332, 2.866, 23.882], [2.329, 8.118, 23.88], [5.831, 0.058, 23.937], [2.332, 0.06, 23.938], [4.081, 0.379, 22.118], [7.581, 2.902, 21.926], [0.483, 1.901, 18.135], [0.647, 8.157, 19.748], [9.281, 5.683, 17.797], [3.942, 2.881, 19.694], [2.504, 5.742, 18.343], [5.872, 6.905, 20.15], [9.463, 1.646, 20.331], [0.581, 9.407, 23.509], [7.582, 9.406, 23.507], [9.332, 0.056, 23.938], [0.559, 6.654, 18.311], [0.311, 9.736, 18.463], [7.441, 1.489, 17.664], [9.26, 0.377, 17.529], [5.697, 1.814, 20.178], [7.582, 0.377, 22.12], [0.385, 3.008, 19.879], [5.825, 6.021, 18.194], [9.33, 8.115, 23.876], [2.234, 0.335, 18.433], [2.1, 4.074, 19.396], [7.583, 4.16, 23.507], [1.577, 8.443, 14.5], [9.33, 5.309, 23.936], [5.803, 6.686, 16.318], [0.582, 4.158, 23.513], [2.263, 9.435, 20.007], [5.83, 2.869, 23.878], [7.656, 7.159, 18.163], [0.582, 0.375, 22.119], [0.583, 5.624, 22.12], [2.33, 2.868, 23.884], [9.333, 6.743, 22.407], [4.073, 8.154, 21.924], [9.948, 1.657, 15.966], [4.08, 5.628, 22.119], [2.476, 6.208, 16.425], [2.336, 1.473, 13.542], [9.586, 4.436, 19.429], [2.357, 10.447, 16.494], [6.563, 3.367, 16.351], [2.518, 9.719, 12.856], [2.012, 3.037, 16.409], [6.116, 9.435, 16.882], [9.02, 6.694, 15.99], [9.684, 9.094, 13.932], [3.552, 8.422, 16.139], [7.658, 2.946, 19.59], [8.834, 9.518, 16.155], [9.324, 7.395, 20.278], [3.549, 1.774, 15.541], [10.25, 4.244, 16.731], [2.301, 1.676, 20.209], [7.259, 1.292, 14.028], [0.343, 2.447, 12.186], [0.721, 5.96, 14.861]]}, "structure_after_r2SCAN": {"cell_angstrom": [10.5, 10.5, 29.0], "elements": "O O O O Si O O Si Si Si O O Si O O O O Si Si O O O O O Si Si O Si O O O O O Si Si Si O Si Si Si Si O O O O O O Si O O O O O O O O O O Si Si Si O O Si O O Si O O O Si O O O Hf O O Hf O O O Hf O O Hf O Hf Hf O O O O Hf Hf Hf O O O Hf Hf O O O O O O O Hf Hf Hf Hf O O Hf Hf O O O O Hf O O Hf Hf O Hf O Hf O O O Hf O O O O O O Hf O O O O O O O Hg La O O O La La Hg O O Hg O O Hg O La", "tags": "010010111110011101101110100110101000000001110010011010100001000001101110212112121222212221121112211222222211111112221111121121121212121222221211111111111111111111", "positions_angstrom": [[6.782, 2.084, 7.3], [6.301, 8.631, 14.139], [2.41, 1.189, 8.097], [6.141, 0.869, 5.06], [-0.813, 3.154, 16.607], [6.708, 7.78, 6.328], [4.912, 7.584, 12.058], [0.141, 2.045, 10.658], [10.214, 5.004, 9.575], [5.166, 8.884, 13.001], [2.949, 3.467, 11.89], [4.824, 8.987, 5.181], [7.979, 6.825, 6.746], [5.257, 2.234, 11.734], [6.81, 7.041, 10.368], [0.535, 5.987, 10.581], [10.348, 5.186, 7.982], [2.52, 0.369, 9.468], [8.259, 7.001, 9.636], [9.706, 1.882, 7.702], [1.426, 1.062, 10.418], [3.796, 9.327, 13.736], [8.65, 5.417, 9.797], [5.014, 4.557, 7.497], [5.263, 0.79, 10.998], [10.426, 5.354, 6.366], [1.465, 5.712, 5.914], [1.737, 3.131, 12.927], [2.212, 9.344, 9.077], [2.702, 5.34, 8.192], [0.072, 3.467, 9.928], [10.083, 3.88, 5.81], [8.5, 0.348, 13.396], [9.359, 0.531, 8.536], [7.016, 2.098, 5.687], [4.957, 0.007, 5.788], [5.346, 5.989, 5.238], [6.513, 0.741, 8.157], [1.21, 9.049, 7.82], [5.143, 7.518, 5.848], [9.977, 2.309, 6.156], [9.262, 7.902, 10.514], [1.041, 8.449, 11.622], [1.346, 4.542, 13.48], [9.336, 6.486, 5.871], [7.905, 10.429, 8.175], [3.788, 0.372, 10.461], [2.366, 6.455, 7.065], [0.948, 1.643, 5.821], [5.718, 10.12, 12.002], [6.16, 0.996, 9.69], [7.331, 5.355, 6.936], [9.819, 6.927, 12.917], [8.602, 1.874, 5.347], [4.23, 3.593, 9.737], [1.222, 7.476, 7.61], [6.362, 3.542, 5.287], [3.753, 7.246, 6.711], [2.174, 0.802, 6.501], [5.426, 6.46, 10.998], [5.979, 4.816, 6.216], [10.334, 9.829, 8.095], [5.356, 10.391, 7.386], [4.13, 4.898, 8.813], [1.809, 9.721, 6.473], [4.547, 6.221, 9.651], [4.458, 3.608, 11.358], [3.577, 0.885, 5.68], [9.452, 1.069, 10.092], [5.314, 4.97, 11.73], [-0.028, 7.285, 11.468], [8.545, 7.534, 8.066], [6.482, 6.074, 22.13], [6.248, 5.082, 17.764], [1.23, 7.193, 22.426], [1.266, 7.336, 20.254], [4.724, 9.911, 20.141], [8.232, 1.941, 22.428], [3.154, 2.352, 17.95], [6.48, 8.6, 21.938], [3.388, 5.118, 18.769], [2.98, 4.609, 23.526], [2.972, 3.352, 21.943], [4.731, 8.565, 23.889], [1.23, 1.944, 22.428], [6.837, 10.353, 18.96], [4.733, 7.191, 22.421], [2.98, 9.858, 23.524], [1.233, 5.759, 23.956], [2.964, 7.707, 18.295], [2.917, 10.427, 18.543], [-0.522, 8.599, 21.94], [6.401, 8.71, 19.912], [6.303, 8.527, 16.181], [4.86, 0.725, 18.54], [4.734, 5.757, 23.95], [-0.521, 3.35, 21.945], [5.386, 2.661, 14.632], [2.948, 8.936, 19.898], [4.732, 1.942, 22.426], [8.232, 3.314, 23.898], [1.228, 8.566, 23.896], [4.731, 0.506, 23.953], [1.232, 0.508, 23.954], [2.98, 0.827, 22.134], [6.48, 3.349, 21.942], [-0.538, 2.359, 18.094], [-0.469, 8.553, 19.798], [8.207, 6.198, 17.774], [2.857, 3.355, 19.655], [1.461, 6.245, 18.419], [4.791, 7.336, 20.168], [8.397, 2.088, 20.3], [-0.519, 9.855, 23.525], [6.482, 9.854, 23.523], [8.232, 0.504, 23.954], [-0.49, 7.11, 18.345], [-0.883, 10.186, 18.631], [6.353, 2.012, 17.859], [8.106, 0.848, 17.688], [4.539, 2.25, 20.186], [6.482, 0.825, 22.136], [-0.707, 3.468, 19.885], [4.749, 6.489, 18.175], [8.23, 8.563, 23.892], [0.984, 0.714, 18.521], [1.002, 4.496, 19.283], [6.483, 4.608, 23.523], [0.912, 9.034, 14.481], [8.23, 5.757, 23.952], [4.718, 7.215, 16.342], [-0.518, 4.606, 23.529], [1.12, 9.834, 20.066], [4.73, 3.317, 23.894], [6.568, 7.617, 18.187], [-0.518, 0.823, 22.135], [-0.517, 6.072, 22.136], [1.23, 3.316, 23.9], [8.233, 7.191, 22.423], [2.972, 8.602, 21.94], [8.548, 2.15, 16.097], [2.98, 6.076, 22.135], [1.48, 6.584, 16.486], [2.303, 1.939, 13.885], [8.523, 4.895, 19.443], [1.212, 10.757, 16.672], [5.913, 3.778, 16.167], [1.815, 10.142, 12.759], [0.553, 3.487, 15.922], [4.967, 9.941, 16.905], [8.036, 7.227, 16.051], [9.03, 9.011, 14.306], [2.651, 8.893, 16.085], [6.554, 3.493, 19.631], [7.775, 9.974, 16.339], [8.215, 7.785, 20.306], [2.711, 2.308, 15.886], [9.033, 4.676, 16.736], [1.237, 2.14, 20.195], [6.998, 1.505, 14.056], [0.418, 2.322, 12.241], [0.112, 5.713, 14.831]]}, "run_times": ["melt and quench of 2 cells with the learned potential PET-MAD, 64 runs (162 atoms): 2,483 to 5,645 s each on 4 vCPUs (AMD EPYC, Intel Xeon).", "r²SCAN relaxation, 117 runs (162 atoms): 129 to 1,489 s each on 16 vCPUs (AMD EPYC, Intel Xeon).", "HSE06 single point, 3 runs (162 atoms): 426 to 849 s each on 16 vCPUs (AMD EPYC, Intel Xeon)."]}